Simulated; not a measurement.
{"formula": "C16H16N2OS", "space_group": "P-1", "property": "spin–orbit splittings at the band edges", "method": {"name": "r²SCAN with spin–orbit coupling", "program": "dft", "known_error": "In our tests on 11 semiconductors with no atom heavier than tellurium, r²SCAN's split-off energies were typically 5% under the measured ones (in Carrier and Wei, arXiv:cond-mat/0403409), while its gaps are usually too narrow, and its spin splittings have had only one test against measurement (Sakano et al., arXiv:1205.3005)."}, "notes": ["The bands, and so the gap, were made self-consistent with spin–orbit coupling, with no atom moved.", "The crystal has an inversion, which with time reversal keeps every level twofold, so no band's spins are split.", "Coordinates of k are in the reciprocal axes of the conventional cell.", "The remaining notes are on the crystal's structure and ground state.", "In a crystal of molecules, the gap in r²SCAN+rVV10 was typically 35 to 45% narrower than by G₀W₀ in our tests."], "structure": {"cell": {"a": 6.268, "b": 9.777, "c": 11.304, "alpha": 78.62, "beta": 91.14, "gamma": 88.59}, "sites": [["C", "2i", 0.014, 0.1074, 0.3255], ["C", "2i", -0.0016, 0.7856, 0.194], ["C", "2i", 0.0098, 0.6211, 0.8038], ["C", "2i", 0.0298, 0.6591, 0.4005], ["C", "2i", 0.1118, 0.6924, 0.2845], ["C", "2i", 0.1593, 0.2917, 0.1782], ["C", "2i", 0.1674, 0.2863, 0.576], ["C", "2i", 0.17, 0.1551, 0.2429], ["C", "2i", 0.1567, 0.8066, 0.6541], ["C", "2i", 0.1676, 0.6686, 0.721], ["C", "2i", 0.1998, 0.1594, 0.7822], ["C", "2i", 0.2832, 0.1974, 0.6673], ["C", "2i", 0.3192, 0.0579, 0.8789], ["C", "2i", 0.3215, 0.8648, 0.5653], ["C", "2i", 0.3485, 0.5734, 0.7052], ["C", "2i", 0.403, 0.6036, 0.1695], ["H", "2i", 0.0213, -0.0001, 0.3741], ["H", "2i", 0.018, 0.5144, 0.8543], ["H", "2i", 0.0623, 0.8137, 0.1048], ["H", "2i", 0.122, 0.5901, 0.4712], ["H", "2i", 0.2325, 0.3149, 0.4866], ["H", "2i", 0.2988, 0.9506, 0.8666], ["H", "2i", 0.2796, 0.3291, 0.1128], ["H", "2i", 0.2994, 0.085, 0.2283], ["H", "2i", 0.3037, 0.9781, 0.5422], ["H", "2i", 0.2623, 0.0641, 0.9684], ["H", "2i", 0.3031, 0.8236, 0.4827], ["H", "2i", 0.3645, 0.5094, 0.8894], ["H", "2i", 0.3761, 0.5662, 0.347], ["H", "2i", 0.439, 0.1563, 0.6494], ["H", "2i", 0.4898, 0.0778, 0.8778], ["H", "2i", 0.4837, 0.8365, 0.5999], ["O", "2i", 0.4302, 0.5721, 0.6074], ["N", "2i", 0.307, 0.6246, 0.2695], ["N", "2i", 0.4199, 0.4868, 0.8109], ["S", "2i", 0.3303, 0.6704, 0.0259]], "relaxed_in": "r²SCAN+rVV10", "starting_structure": "a measured one from the Crystallography Open Database"}, "values": {"r²SCAN_gap_without_the_coupling_eV": 2.56, "r²SCAN_gap_with_the_coupling_eV": 2.56, "valence_top_at": "zone-boundary point k = (0, 0, 0.5)", "conduction_bottom_at": "zone-boundary point k = (0.5, 0.5, 0.5)", "valence_spin_splitting_meV": 0, "valence_spin_splitting_coefficient_α_eV_Å": 0, "conduction_spin_splitting_meV": 0, "conduction_spin_splitting_coefficient_α_eV_Å": 0}, "ground_state": {"method": "r²SCAN+rVV10", "program": "dft", "energy_above_hull_meV_per_atom": 155, "magnetic_order": "none"}, "notes_on_the_results": {"notes": ["Without the coupling, neither edge is a threefold level that lies clear of the other bands, so no split-off energy is given.", "The remaining notes are on the crystal's structure and ground state.", "Its volume ends 7% smaller than in the measured structure from which it began. The calculation leaves out thermal and zero-point expansion."]}, "run_times": {"this_property": ["r²SCAN single point, 2 runs (72 atoms): 6 s (16 k-points) and 30 s (60 k-points) on 16 vCPUs.", "r²SCAN single point with band energies, 2 runs (72 atoms, 16 k-points): 19 s (bands at 29 k-points) and 91 s (bands at 96 k-points) on 16 vCPUs (Intel Xeon).", "r²SCAN+SOC single point with band energies (72 atoms, 16 k-points, with a search for the band edges over many further k-points): 46 s on 16 vCPUs (Intel Xeon).", "Together these used 51 vCPU-minutes."]}}